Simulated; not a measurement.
{"formula": "Mg4RhAg3", "space_group": "P4/mmm", "property": "Bader charges", "method": {"name": "r²SCAN, with Bader's analysis of the density", "program": "our DFT code", "known_error": "In our tests on over 100 crystals, our DFT code's and VASP's mean charges of an element differed by 0.01 e in the median, and by about 0.3 e at most, in perchlorates, where our DFT code's match a calculation with all the electrons."}, "notes": ["Sites are numbered by element in the order of the structure's list, and are given only where an element's atoms differ by 0.05 e or more.", "A Bader charge is not an oxidation state: in a salt it's usually smaller, and in an alloy it also counts how the atoms share the space.", "Our own script averages the atoms' charges, and gives any maximum of the density on a bond between two like atoms of a non-metal or metalloid to those atoms.", "Electrons between the atoms, as in an electride, count as an atom's unless the density has a maximum there."], "values": {"mean_charges_e": {"Mg": 1.56, "Rh": -1.98, "Ag": -1.42}, "charges_of_unlike_sites_e": {"Ag1": -1.53, "Ag2": -1.37}, "mean_basin_volumes_Å3": {"Mg": 6.0, "Rh": 27.6, "Ag": 28.5}}, "structure": {"cell": {"a": 3.218, "c": 13.234}, "sites": [["Mg", "2g", 0, 0, 0.1084], ["Mg", "2g", 0, 0, 0.3701], ["Rh", "1c", 0.5, 0.5, 0], ["Ag", "1d", 0.5, 0.5, 0.5], ["Ag", "2h", 0.5, 0.5, 0.2389]], "relaxed_in": "r²SCAN", "starting_structure": "a calculated one from the Alexandria database"}, "ground_state": {"method": "r²SCAN", "program": "our DFT code", "energy_above_hull_meV_per_atom": 1, "magnetic_order": "none"}, "run_times": {"this_property": ["Our DFT code, r²SCAN single point with Bader charges (8 atoms, 676 k-points): 19 s on 4 vCPUs (AMD EPYC)."]}}